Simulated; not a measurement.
{"material": "an amorphous solid of 80.0% TeO₂, 15.0% Li₂O, 5.0% TiO₂ by moles", "nominal_atomic_percent": {"Li": 10.0, "O": 61.67, "Te": 26.67, "Ti": 1.67}, "how_its_cells_were_made": "The learned potential PET-MAD-S 1.6 cooled 6 melts of about 100 atoms (starting temperature 3200 to 3600 K) at 88 to 98 K/ps, with its pressure corrected to DFT's, to 45% of their starting temperature, and then to 300 K in a few ps. VASP, in r²SCAN+rVV10 without spin, then relaxed each glass's atoms and volume at 0 K. Springs kept the hot anions from pairing. So fast a quench leaves more disorder than a real glass has, and the composition may really crystallise or unmix.", "cells": 6, "density": {"method": "The volume that VASP's r²SCAN+rVV10 gave after the learned potential's quench.", "known_error": "It was 4% from the measured density (root mean square) in 45 oxide glasses and dense films.", "g_per_cm3": 4.98}, "thermal_conductivity": {"method": "Calculated by the harmonic theory of Allen and Feldman, in r²SCAN+rVV10 without spin, by our plane-wave PAW DFT code. That relaxed each cell's atoms again at its volume, to 0.003 eV/Å, and found its force constants by perturbation theory, at 500 eV and Γ. They were interpolated to 4×4×4 wavevectors, with the long-ranged forces of the Born charges. A mode's diffusivity sums its couplings to the others by the heat flux, and we gave that sum's delta function a Gaussian's standard deviation of 0.95 to 1 meV, which is four spacings of the lower half of the modes. The modes have Bose–Einstein statistics, and the structure is frozen at every temperature. Anharmonicity, the long free paths of sound waves, any electrons' heat and a film's interfaces are left out.", "known_error": "It usually reads low, and it failed its check on films. For about 55 bulk oxide glasses at room temperature, it gave a median 0.8 of the measured value, and 0.65 to 1.1 for eight in ten. About a quarter of those were measured as diffusivities, which we multiplied by our own heat capacities. For 19 oxide and nitride films the median was 0.8 too, but that range was 0.5 to 1.6, and it predicted the changes between one laboratory's films no better than assuming none. In–Zn and In–Ga–Zn oxides read 0.45 to 0.75, and no oxide of Hf or Zr could be checked. Other temperatures are nearly unchecked, and the cold values can be much lower still, as Si₃N₄'s was at 100 K.", "numerical_tests": "In tests on three to fourteen oxide cells each, other k-points, a higher cutoff or HSE06 moved the value at 300 K by under 2%. Twice the atoms moved Al₂O₃'s by 2%, and SiO₂'s by −1 ± 8%. VASP's force constants, with our own sum, agreed within 3% in two cells.", "cautions": ["Some of these results are doubtful; see the notes after them."], "at_300_k_w_per_m_k": 0.528, "its_standard_error_over_the_cells": 0.009, "by_cell_at_300_k_w_per_m_k": {"1": 0.538, "2": 0.504, "3": 0.531, "4": 0.523, "5": 0.509, "6": 0.564}, "thermal_diffusivity_at_300_k_mm2_per_s": 0.248, "by_temperature_w_per_m_k": {"100 K": 0.297, "150 K": 0.387, "200 K": 0.45, "250 K": 0.495, "300 K": 0.528, "400 K": 0.569, "500 K": 0.593, "600 K": 0.607}, "notes_on_the_results": {"cautions": ["In cell 6, some interpolated modes away from Γ are imaginary, and are left out."]}}, "minimum_thermal_conductivity": {"method": "Cahill and Pohl's formula, for comparison, with the speeds of sound from Voigt's averages of VASP's r²SCAN+rVV10 elastic constants. For those a learned potential proposed how the ions follow a strain.", "known_error": "For about 75 oxides and nitrides, the value at 300 K was a median 1.0 times the measured one, and 0.7 to 1.6 for eight in ten. Such cells' Young's moduli average about a fifth under the measured ones, so the speeds are probably a tenth low.", "longitudinal_and_transverse_speeds_km_per_s": [3.26, 1.83], "at_300_k_w_per_m_k": 0.6, "at_high_temperature_w_per_m_k": 0.63}, "thermodynamics": {"method": "Our harmonic sums over the same r²SCAN+rVV10 modes of our DFT code, at constant volume.", "known_error": "They weren't checked against measurements. They leave out anharmonicity, expansion, the glass transition and the configurational entropy.", "heat_capacity_j_per_g_k": {"100 K": 0.203, "150 K": 0.286, "200 K": 0.348, "250 K": 0.394, "300 K": 0.427, "400 K": 0.471, "500 K": 0.495, "600 K": 0.51}, "vibrational_entropy_at_300_k_j_per_k_and_mole_of_atoms": 23.2, "zero_point_energy_mev_per_atom": 63.1}, "vibrations": {"method": "Our sums over the same harmonic r²SCAN+rVV10 modes and Allen–Feldman diffusivities of our DFT code, with the cells pooled. A participation ratio is 1 where all atoms share a mode's energy equally.", "known_error": "They weren't checked against measurements. In four cells of various glasses, VASP's wavenumbers agreed within about 5 cm⁻¹ (root mean square). So small a cell describes the lowest band poorly, and overstates a localised mode's participation ratio.", "columns": ["per cent of the modes", "their mean diffusivity in mm²/s", "per cent of the conductivity at 300 K", "their mean participation ratio at Γ", "per cent of the infrared intensity at Γ, by the Born charges of every cell"], "by_wavenumber_per_cm": {"0 to 50": [4.6, 0.518, 12.3, 0.26, 0.6], "50 to 100": [10.6, 0.331, 18.0, 0.27, 2.1], "100 to 150": [9.6, 0.246, 11.8, 0.33, 3.5], "150 to 200": [9.3, 0.231, 10.5, 0.39, 5.1], "200 to 250": [8.3, 0.235, 9.2, 0.37, 6.5], "250 to 300": [8.2, 0.239, 8.8, 0.34, 7.7], "300 to 350": [7.6, 0.233, 7.5, 0.32, 7.5], "350 to 400": [6.8, 0.198, 5.4, 0.28, 7.1], "400 to 450": [6.0, 0.16, 3.5, 0.2, 7.0], "450 to 500": [4.6, 0.138, 2.2, 0.14, 6.4], "500 to 550": [3.3, 0.115, 1.2, 0.1, 6.0], "550 to 600": [3.9, 0.168, 1.9, 0.14, 13.3], "600 to 650": [4.0, 0.24, 2.5, 0.16, 11.4], "650 to 700": [3.3, 0.275, 2.1, 0.19, 6.2], "700 to 750": [3.5, 0.242, 1.7, 0.18, 4.6], "750 to 800": [4.0, 0.137, 1.0, 0.11, 3.0], "800 to 850": [2.2, 0.079, 0.3, 0.05, 1.8], "850 to 900": [0.3, 0.016, 0.0, 0.04, 0.2]}}, "dielectric_response": {"method": "Perturbation theory in r²SCAN+rVV10 by our DFT code, on a shifted 2×2×2 mesh, with the ions' part from the harmonic modes at Γ. One soft mode can dominate that part in a cell, so these are medians over every cell.", "known_error": "These weren't themselves checked against measurements. In 356 oxide cells both constants were a median 2% above those of a method in VASP, whose static constant erred by about 25% against measured oxides. That one was 1.6 to 1.8 times too high for five of nine films with much La or Zr, and only 0.4 to 0.6 of the four highest measured constants, those of Nb₂O₅, SrTa₂O₆, LaLuO₃ and a bismuth borate.", "electronic_dielectric_constant": 4.25, "static_dielectric_constant": 22.0, "mean_born_charges_e": {"Li": 1.15, "O": -2.09, "Te": 4.08, "Ti": 5.12}}, "run_times": ["r²SCAN+rVV10 relaxation, perturbation theory with a field and Allen–Feldman sums in our DFT code, 6 runs (99 to 102 atoms): 665 to 746 s each on 16 vCPUs (AMD EPYC)."]}